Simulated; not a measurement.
{"formula": "ThAl3", "space_group": "P6_3/mmc", "property": "optical response and colour of a metal", "method": {"name": "r²SCAN", "program": "dft", "known_error": "In our tests on 21 metals, its reflectance near 633 nm missed the measured one by 4 percentage points in the median, but by 19 to 28 in copper, TiN and AuAl₂, and in an earlier test by 38 in VN."}, "notes": ["The spectrum is that of independent particles, without local fields or spin–orbit coupling. The free electrons' damping isn't calculated, but taken as 0.1 eV. The transitions between bands are smeared by 0.1 eV, and their lifetimes, which would smooth peaks and dips, are left out.", "A reflectance is a flat surface's at normal incidence, and the colour is that of its mirror reflection in daylight. They and ε are means over polarisations. The film is free-standing and has that mean ε, and the sunlight is AM1.5G. The sphere is far smaller than the wavelength, and a value for a range is a mean over photon energy.", "The lowest plasmon is taken as the first energy at which ε₁ rises through zero with an ε₂ under 2, or under 5 if that zero is sharp. The strongest peak of energy loss can lie far higher. Over 8 eV ε₁ often grazes zero, so the plasmon can be many eV wide, and another zero could have counted. Its energy hasn't been tested against measurement."], "caution": "The crystal's structure or ground state is in some doubt; see the notes after the results.", "values": {"unscreened_plasma_energy_of_free_electrons_eV": 4.54, "least_unscreened_plasma_energy_over_polarisations_eV": 4.21, "polarisation_of_plasmon_and_onset": "along c", "lowest_plasmon_eV": 14.47, "interband_onset_eV": null, "reflectance_percent": {"450 nm": 64, "550 nm": 66, "633 nm": 65, "650 nm": 65}, "permittivity_at_633_nm": {"ε1": -6.8, "ε2": 32}, "interband_ε2": {"0.5 eV": 37, "0.75 eV": 39, "1 eV": 52, "1.25 eV": 48, "1.5 eV": 43, "2 eV": 32, "3 eV": 15, "5 eV": 8.9}, "plasmonic_quality_−ε1/ε2_at_633_nm": 0.21, "colour_CIELAB": {"L*": 85, "a*": -1, "b*": 2, "C*": 2}, "sunlight_absorbed_by_an_opaque_piece_percent": 34, "daylight_through_a_10_nm_film_percent": 14, "width_of_hyperbolic_range_eV": 0.0, "absorption_of_a_small_sphere_in_water_um2_per_um3": {"400 to 700 nm": 12, "700 to 1350 nm": 3.2}, "mean_interband_ε2_from_800_to_2500_nm": 44}, "structure": {"cell": {"a": 6.539, "c": 4.585}, "sites": [["Th", "2c", "1/3", "2/3", 0.25], ["Al", "6h", 0.8608, 0.7216, 0.25]], "relaxed_in": "r²SCAN", "starting_structure": "a calculated one from the Materials Project"}, "ground_state": {"method": "r²SCAN", "program": "dft", "energy_above_hull_meV_per_atom": 0, "magnetic_order": "none"}, "notes_on_the_results": {"notes": ["The free electrons' plasma energy is 4.54 eV (4.2 across c and 5.1 along c). The plasmon is given for light polarised along c, where the crystal conducts best. That polarisation's ε₁ first rises through zero at 0.73 eV, but with an ε₂ of 38 that is too damped to count as a plasmon. The lowest zero that is sharp, or has little loss, is the plasmon at 14.47 eV.", "Up to 8 eV, the mean ε₂ of the transitions between bands has local peaks of 52 at 1.1 eV and 9.2 at 4.9 eV. For light polarised along c, the ε₂ of the transitions between bands is already over 1 at 0.3 eV, the lowest energy that is looked at, so no onset is given. A clear window, in which it stays under 1 just above the plasmon, is looked for only where the plasmon lies under 5 eV.", "Between 0.5 and 5 eV, a small sphere of it in water absorbs with its most prominent peak at 4.48 eV, where its cross-section for each volume is 67 μm² per μm³ and ε is −4.5 + 6.9i for the polarisation that absorbs most. The sphere's plasmon needs ε₁ near −3.5 and a small ε₂.", "From 1.22 eV to 1.60 eV, ε₁ is negative for one polarisation and positive for another, and that is the widest of several such stretches. But to count as hyperbolic it has to be larger in size than ε₂ in both, and no such range is 0.05 eV wide. Within that stretch it comes nearest at 1.44 eV, where ε is 3.6 + 40i across c and −13 + 56i along c.", "The remaining notes are on the crystal's structure and ground state.", "Learned potentials relaxed some other structures of this formula and put them higher, and DFT didn't calculate them, so one may still be lower."]}, "run_times": {"this_property": ["r²SCAN single point with independent-particle optics (8 atoms, 490 k-points, 73 empty bands): 18 min on 4 vCPUs (AMD EPYC 7571)."]}}